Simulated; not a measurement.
{"material": "amorphous C₆₆Si₃₄ at 2.610 g/cm³", "nominal_atomic_percent": {"C": 66.0, "Si": 34.0}, "how_its_cells_were_made": "Learned potentials (NEPs) cooled 6 melts of about 100 atoms (starting temperature 3700 to 4300 K) at 8.4 to 33 K/ps, at the stated density. Of several coolings of each, the amorphous one of lowest energy was annealed by the learned potential PET-MAD. The amorphous ones were 4 from NEP89 and 1 from the NEP fitted to PBEsol. VASP, in r²SCAN+rVV10 without spin, then relaxed each glass's atoms at 0 K. Springs hindered gas molecules from forming while it was hot. The density is an input. So fast a quench leaves far more dangling bonds than a real film has, and the composition may really crystallise or unmix.", "remarks": ["Some of these results are doubtful; see the notes after them."], "cell": "Number 3 of 5. One cell's values scatter about the glass's.", "atoms_in_the_cell": {"C": 66, "Si": 34}, "structure": {"method": "A learned potential's quench, last relaxed in r²SCAN+rVV10 by our DFT code.", "cubic_cell_side_angstrom": 10.36, "positions_angstrom": {"C": [[7.69, 9.74, 8.61], [4.28, 2.54, 7.74], [4.24, 1.63, 6.65], [7.05, 4.45, 9.21], [3.43, 2.47, 8.85], [6.6, 2.81, 3.39], [1.28, 0.8, 3.53], [9.81, 8.13, 2.19], [7.03, 4.66, 0.19], [1.44, 2.57, 0.56], [9.43, 1.24, 0.07], [3.69, 5.87, 2.22], [5.76, 4.32, 0.83], [9.01, 5.11, 3.99], [5.77, 3.97, 8.83], [10.21, 9.43, 2.41], [9.54, 7.93, 7.13], [4.92, 3.94, 9.99], [9.18, 5.69, 5.42], [8.15, 5.38, 0.85], [0.38, 9.93, 8.85], [2.36, 0.54, 7.78], [4.21, 6.39, 6.94], [2.54, 1.15, 4.24], [2.44, 1.47, 8.87], [1.43, 8.8, 4.15], [1.43, 1.53, 9.86], [1.35, 3.83, 3.15], [5.55, 6.83, 6.63], [5.38, 1.82, 5.86], [0.6, 7.71, 6.76], [9.34, 1.91, 3.02], [1.24, 7.34, 3.8], [7.51, 0.57, 7.86], [0.99, 9.75, 3.26], [7.35, 6.44, 1.73], [1.38, 8.95, 6.69], [3.37, 6.77, 7.95], [7.41, 7.89, 4.47], [3.15, 0.72, 6.61], [6.08, 3.07, 6.35], [1.91, 9.36, 5.44], [2.66, 0.21, 5.4], [1.4, 3.73, 6.17], [6.7, 7.2, 7.29], [7.57, 3.06, 6.25], [6.04, 5.52, 3.95], [5.35, 8.43, 9.85], [2.7, 3.35, 0.71], [1.67, 5.12, 6.37], [4.97, 8.91, 3.07], [9.05, 4.29, 1.53], [6.52, 10.27, 0.84], [4.44, 8.04, 3.95], [5.39, 3.37, 7.63], [8.99, 6.11, 10.05], [1.38, 9.88, 7.8], [7.53, 9.7, 1.76], [5.4, 9.45, 0.4], [6.46, 1.33, 0.57], [8.5, 7.54, 9.84], [3.66, 3.29, 10.0], [0.51, 7.05, 2.41], [0.29, 0.7, 9.71], [1.29, 7.24, 1.07], [3.78, 3.94, 4.44]], "Si": [[2.16, 8.76, 0.45], [9.98, 1.27, 4.68], [3.33, 5.45, 5.53], [3.73, 7.68, 9.48], [8.35, 3.45, 3.15], [0.57, 6.11, 10.07], [2.8, 6.18, 0.66], [5.59, 3.87, 4.58], [8.91, 4.22, 6.51], [8.82, 4.69, 8.76], [10.34, 5.12, 2.7], [5.74, 7.11, 4.84], [3.08, 6.85, 3.72], [3.99, 9.69, 1.65], [9.84, 3.21, 0.13], [7.72, 1.05, 9.62], [9.05, 0.48, 1.84], [1.55, 6.34, 7.86], [0.55, 6.43, 5.41], [0.75, 2.24, 2.41], [6.77, 9.4, 3.51], [4.02, 1.29, 2.87], [5.56, 5.69, 2.13], [2.25, 3.02, 4.69], [5.84, 2.59, 1.7], [8.21, 8.01, 1.27], [3.07, 4.1, 2.48], [9.29, 8.8, 8.66], [6.89, 8.04, 8.91], [7.68, 6.27, 3.52], [0.18, 2.51, 6.61], [8.31, 1.44, 6.53], [6.01, 1.19, 4.2], [8.21, 7.31, 6.13]]}}, "density": {"method": "It's an input.", "g_per_cm3": 2.61}, "pressure": {"method": "The static pressure at that density, in r²SCAN+rVV10 by our DFT code.", "known_error": "It was within 1.5 GPa of VASP's in 19 films. It depends on the quench, and isn't a prediction of a deposited film's stress.", "gpa": 1.6}, "thermal_conductivity": {"method": "Calculated by the harmonic theory of Allen and Feldman, in r²SCAN+rVV10 without spin, by our plane-wave PAW DFT code. That relaxed the cell's atoms again at its volume, to 0.003 eV/Å, and found its force constants by perturbation theory, at 500 eV and the k-point (¼, ¼, ¼). They were interpolated to 4×4×4 wavevectors. The long-ranged forces of the Born charges are left out in this cell, where the filled and empty levels at that k-point, which may be a defect's, lie within 0.5 eV, and the levels there are smeared by 0.05 eV. A mode's diffusivity sums its couplings to the others by the heat flux, and we gave that sum's delta function a Gaussian's standard deviation of 2 meV, which is four spacings of the lower half of the modes. The modes have Bose–Einstein statistics, and the structure is frozen at every temperature. Anharmonicity, the long free paths of sound waves, any electrons' heat and a film's interfaces are left out.", "known_error": "It failed its check, and can read far too low. For 17 films of silicon nitride, silicon and carbon at room temperature, it gave a median 0.7 of the measured value, and 0.4 to 1.0 for eight in ten. It told them apart no better than one constant does. Hydrogenated silicon came out at a third of the measured value, and a bulk diamond-like carbon at under a tenth. Three carbon films read 0.8 to 1.5 at room temperature, and 0.4 to 0.9 at 100 K.", "cautions": ["Some of these results are doubtful; see the notes after them."], "at_300_k_w_per_m_k": 1.14, "along_x_y_and_z_at_300_k_w_per_m_k": [1.22, 1.04, 1.17], "by_temperature_w_per_m_k": {"100 K": 0.448, "150 K": 0.713, "200 K": 0.908, "250 K": 1.05, "300 K": 1.14, "400 K": 1.27, "500 K": 1.34, "600 K": 1.38}, "notes_on_the_results": {"cautions": ["In this cell, halving or doubling the Gaussian changes the value at 100 K by 13%."]}}, "notes_on_the_results": {"remarks": ["1 of the 6 melts ended with crystallites or stacked layers, and is left out."]}, "run_times": ["r²SCAN+rVV10 relaxation, perturbation theory and Allen–Feldman sums in our DFT code (100 atoms): 403 s on 16 vCPUs (AMD EPYC)."]}